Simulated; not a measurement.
{"formula": "Mn3OF5", "space_group": "C2/m", "property": "electronic permittivity and Born charges", "method": {"name": "HSE06 perturbation theory, with the ions held, on the structure from r²SCAN+U (U = 1.7 eV on Mn), in its magnetic order", "program": "dft", "known_error": "In our tests of HSE06 on 15 magnetic insulators, beside four in which it gave no value or didn't finish, the electronic permittivity was typically 6% from the measured one, and no crystal's mean error was much over 10%, except in two compounds of Eu, whose values were 20 and 51% too high."}, "notes": ["The indices and the reflectance, at normal incidence, hold well below the gap and above the vibrations, and the polarisability is by Clausius and Mossotti's relation. A single permittivity is a mean over directions, and the single index and the reflectance follow from the mean electronic permittivity. The principal indices are listed lowest first, and the birefringence is their spread.", "Tensors have x along a and y in the plane of a and b, and a Born tensor is that of the atom at its site's listed position, with a row for each direction of the field. An element's sites are numbered in the structure's order.", "The structure's stability wasn't tested in HSE06.", "The remaining notes are on the crystal's structure and ground state.", "In our tests on five chlorides and bromides, the gap in r²SCAN with a U was up to 1.5 eV too narrow. We have tested no fluoride, whose gap may be several eV too narrow.", "r²SCAN+U can choose the wrong magnetic order, or give one to a crystal that really has none."], "caution": "Some of these results are doubtful; see the notes after them.", "structure": {"cell": {"a": 9.264, "b": 7.018, "c": 7.426, "beta": 111.41}, "sites": [["Mn", "2a", 0, 0, 0], ["Mn", "2c", 0, 0, 0.5], ["Mn", "4i", 0.3406, 0, 0.8225], ["Mn", "4i", 0.3518, 0, 0.3452], ["O", "4i", 0.4358, 0, 0.6188], ["F", "4g", 0, 0.2958, 0], ["F", "4i", 0.1273, 0, 0.3107], ["F", "4i", 0.2508, 0, 0.0551], ["F", "8j", 0.162, 0.1923, 0.6813]], "relaxed_in": "r²SCAN+U (U = 1.7 eV on Mn)", "starting_structure": "a calculated one from the Materials Project"}, "values": {"electronic_permittivity": 2.97, "refractive_index": 1.72, "principal_refractive_indices": [1.563, 1.752, 1.845], "birefringence": 0.283, "reflectance_below_the_gap": 0.071, "electronic_polarisability_Å3_per_formula_unit": 10.6, "electronic_permittivity_tensor": [[3.23, 0, -0.17], [0, 2.44, 0], [-0.17, 0, 3.24]], "born_charges_e": [{"site": "Mn1", "mean": 2.59, "tensor": [[2.56, 0, 0.51], [0, 2.57, 0], [0.5, 0, 2.64]]}, {"site": "Mn2", "mean": 2.32, "tensor": [[2.76, 0, 0.16], [0, 2.25, 0], [0.02, 0, 1.96]]}, {"site": "Mn3", "mean": 2.45, "tensor": [[2.43, 0, -0.03], [0, 2.15, 0], [0.07, 0, 2.78]]}, {"site": "Mn4", "mean": 2.66, "tensor": [[2.63, 0, 0.73], [0, 2.65, 0], [0.77, 0, 2.7]]}, {"site": "O", "mean": -1.15, "tensor": [[-1.3, 0, -0.09], [0, -0.91, 0], [-0.07, 0, -1.23]]}, {"site": "F1", "mean": -1.26, "tensor": [[-0.73, 0, 0.06], [0, -1.64, 0], [-0.38, 0, -1.41]]}, {"site": "F2", "mean": -1.29, "tensor": [[-2.0, 0, -0.12], [0, -0.67, 0], [-0.34, 0, -1.21]]}, {"site": "F3", "mean": -1.4, "tensor": [[-1.35, 0, -0.11], [0, -0.66, 0], [0, 0, -2.19]]}, {"site": "F4", "mean": -1.23, "tensor": [[-1.17, 0.37, -0.39], [0.08, -1.67, 0.04], [-0.16, 0.05, -0.86]]}]}, "ground_state": {"method": "r²SCAN+U", "program": "dft", "energy_above_hull_meV_per_atom": 21, "magnetic_order": "antiferromagnetic"}, "notes_on_the_results": {"notes": ["Where the gap without exact exchange is narrow or closed, as it is here, HSE06's electronic permittivity can be far off."]}, "run_times": {"this_property": ["HSE06 single point (36 atoms, 3×3×3 k-mesh, spin-polarised): 18 min on 16 vCPUs (AMD EPYC).", "HSE06 DFPT permittivity and Born charges with their ground state (36 atoms, 3×3×3 k-mesh, further k-points of its own for the field's response, spin-polarised): 13 min on 32 vCPUs (AMD EPYC).", "Together these used 12 vCPU-hours."]}}